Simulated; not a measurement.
{"formula": "Mn4GeSiC2", "space_group": "P-6m2", "property": "magnetic ground state among collinear orders", "method": {"name": "r²SCAN", "program": "dft", "known_error": "On metals of V to Ni other than oxides and halides in our tests, it told rightly whether a magnet has a net moment or is an antiferromagnet in 82 of 96, made strong magnets' net moments 14% too large on average, and gave moments to 13 of 22 that have no magnetic order. Its competing phases and elements may have used any of our builds. Put on one zero, their energies agreed within 0.13 meV per atom in nine of ten, but about one magnetic run in fifty ended in another state."}, "notes": ["The moments are spins alone, and a site's is that within a sphere whose radius is about 0.4 of its atom's shortest bond.", "A label such as Mn1 counts that element's sites, in the structure's order.", "Plain r²SCAN's moments in the antiferromagnetic metals that we tested were about right where the measured ones are large, but 1 to 2 μB too high where those are about 2 μB or less. Plain r²SCAN also gives moments, small or large, to many metals that have no magnetic order."], "caution": "Some of these results are doubtful; see the notes after them.", "structure": {"cell": {"a": 2.922, "c": 11.799}, "sites": [["Mn", "2g", 0, 0, 0.3423], ["Mn", "2h", "1/3", "2/3", 0.165], ["Ge", "1a", 0, 0, 0], ["Si", "1d", "1/3", "2/3", 0.5], ["C", "2i", "2/3", "1/3", 0.2525]], "relaxed_in": "r²SCAN", "starting_structure": "a calculated one from the Open Quantum Materials Database"}, "values": {"magnetic_order": "antiferromagnetic", "kind_of_order_is_decided_in_this_method": true, "net_moment_μB_per_formula_unit": 0.0, "site_moments_μB": {"Mn1": [2.04, -2.04], "Mn2": [2.02, -2.02]}, "list_of_orders": [{"order": "the ground state's order (spins opposed in all of the Mn1–Mn2 pairs at 2.70 Å, all of the Mn1–Mn1 pairs at 3.62 Å and all of the Mn2–Mn2 pairs at 3.83 Å)", "energy_meV_per_magnetic_atom": -44}, {"order": "spins opposed in all of the Mn1–Mn2 pairs at 2.70 Å, none of the Mn1–Mn1 pairs at 3.62 Å and all of the Mn2–Mn2 pairs at 3.83 Å", "energy_meV_per_magnetic_atom": -30}, {"order": "spins opposed in all of the Mn1–Mn2 pairs at 2.70 Å, all of the Mn1–Mn1 pairs at 3.62 Å and none of the Mn2–Mn2 pairs at 3.83 Å", "energy_meV_per_magnetic_atom": -18.9}, {"order": "parallel spins", "energy_meV_per_magnetic_atom": 0}]}, "ground_state": {"method": "r²SCAN", "program": "dft", "energy_above_hull_meV_per_atom": 105}, "notes_on_the_results": {"notes": ["By their coarse meshes of k-points, the list's energies can be several meV off.", "Spins are opposed in all of the Mn1–Mn2 pairs at 2.69 Å and in none of the Mn1–Mn1 pairs at 2.92 Å. The spins form alternating (001) layers, 2.1 to 3.9 Å apart.", "This is the lowest state found from 24 collinear starts. The list's distances and energies, per Mn, are from rougher runs with fewer k-points, on the structure relaxed from parallel spins. With the two compared states relaxed and with the full k-points, this state lies 53 meV per Mn below parallel spins. The list leaves out further states, from −15.2 up."]}}